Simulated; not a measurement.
{"material": "amorphous SiO₂/largely crystalline HfO₂ with an oxide layer of 75% La and 25% Rb", "family": "dipole layers between amorphous silica and largely crystalline hafnia", "design": {"dopant": "Rb", "codopant": "La", "share": 75}, "added_cations_1e14_per_cm2": {"La": 5.44, "Rb": 1.81}, "method": "Learned potentials made this structure. NEP89 quenched the two films, and PET-MAD relaxed them, and then, with every mass set to 25 u, melted the middle of the stack at 5000 K, held it at 3200 K for 4.5 ps, cooled it to 1400 K in 9 ps and then to 100 K, and relaxed it. r²SCAN at 500 eV (PAW, Γ point, dipole correction) then relaxed it for up to 12 steps, towards 0.12 eV/Å. Atoms tagged 0 stayed where the potentials put them, and those tagged 2 moved as one body. The undoped stacks' and crystalline oxides' values were calculated beforehand in the DFT code, with the same PAW files. A threshold shift is the vacuum step of a blank, which is the same stack with a layer of HfO₂, less this stack's.", "check_against_measurements": "This method missed its check: for six elements, differences between mean shifts were 0.32 V off, where 0.25 was allowed and predicting no change gives 0.44. That supports a large change's direction, and not its size. The other quantities are unchecked. No measured shift was compared for Rb.", "limits": "There is no silicon channel, gate metal or fixed charge, and the layer was put at the interface by hand. The potentials have no explicit long-range electrostatics. PET-MAD's energies favour large dipoles more than r²SCAN's do, so it probably exaggerates differences between layers. The slab's free faces can set its gap. The melt's height is fixed by an assumed volume for each oxide, which the added thickness mostly repeats.", "note": "This is one small glass. Its step scatters from glass to glass by 0.6 to 1.2 V, depending on the layer, so only the mean of many is a prediction. A state's shares are as the DFT code divides it among the atoms, and another division would give other shares.", "zero_of_the_shifts": "The blank only adds HfO₂ to HfO₂, which should shift nothing, yet its vacuum step lies 0.26 ± 0.05 V from that of the stack with no layer, for an unknown cause. So the zero of these shifts is unsure by about that much, and those from the blank were mostly more negative than the measured ones.", "threshold_shift_of_all_cells_V": {"mean": -1.153, "standard_error": 0.085, "cells": 126, "mean_from_the_stack_with_no_layer": -0.885}, "r2SCAN": {"vacuum_step_hafnia_less_silica_eV": -0.21, "slab_gap_eV": 3.521, "highest_filled_state_shares": {"O": 0.93, "Si": 0.05, "Hf": 0.0, "La": 0.0, "Rb": 0.02}, "lowest_empty_state_shares": {"O": 0.35, "Si": 0.0, "Hf": 0.25, "La": 0.4, "Rb": 0.0}, "threshold_shift_V": -0.337, "largest_force_left_eV_per_angstrom": 0.088, "dopants": {"La": {"effective_coordination_number": 4.53, "oxygen_bond_angstrom": 2.412, "share_of_its_oxygens_on_Si": 0.2, "share_of_its_oxygens_on_Hf": 0.87}, "Rb": {"effective_coordination_number": 6.43, "oxygen_bond_angstrom": 2.795, "share_of_its_oxygens_on_Si": 1.0, "share_of_its_oxygens_on_Hf": 0.15}}, "Si_O_Si_bridges": 42, "oxygens_on_one_Si": 12, "O_O_bonds": 0}, "structure_from_the_learned_potentials": {"cell_angstrom": [10.5, 10.5, 30.0], "elements": "O O Si Si O O O O O Si O O O Si Si Si O O Si O Si O O Si O Si O Si O O O O O O O Si Si O Si O Si Si Si O O O Si Si O Si O O O O Si O O Si O O O O O O Si O O O O O Si O Hf O O O O Hf Hf Hf O O O O O Hf O Hf O Hf O O O O Hf Hf O O Hf O O O Hf Hf Hf O O O O Hf O O Hf O O Hf Hf O O O O O O O O Hf O Hf O O O O Hf O O O Hf Hf O Hf O O Hf O O La Rb La O Rb O O O O La O O La O La O La", "tags": "010111000101001111101011001110110110000000100001010000011011101101010011221212221111212121112222121211121222112221121122122111121112122122211212111111111111111111", "positions_angstrom": [[4.548, 9.423, 6.462], [9.752, 3.531, 9.587], [1.286, 8.733, 9.071], [10.258, 3.125, 11.094], [4.779, 8.566, 13.767], [2.775, 0.645, 10.301], [8.358, 1.677, 8.632], [8.595, 7.397, 7.925], [8.01, 4.345, 7.737], [4.147, 6.081, 10.462], [7.079, 8.586, 5.972], [1.911, 0.005, 12.794], [4.397, 6.359, 8.849], [4.321, 5.8, 7.352], [5.79, 1.395, 11.629], [6.123, 9.262, 13.192], [8.892, 9.013, 10.106], [5.146, 4.753, 14.82], [4.068, 4.656, 16.04], [0.946, 1.65, 8.614], [9.35, 7.567, 9.383], [2.76, 8.645, 8.383], [6.175, 1.302, 10.027], [3.635, 3.525, 11.366], [8.089, 6.135, 5.746], [7.242, 4.876, 6.393], [8.787, 1.424, 14.405], [2.416, 1.896, 9.371], [4.364, 2.172, 11.861], [6.336, 0.711, 5.49], [4.911, 7.106, 11.319], [2.54, 5.943, 10.794], [6.229, 2.314, 7.529], [9.767, 8.567, 12.709], [2.826, 4.126, 12.653], [0.662, 1.818, 7.003], [0.393, 9.435, 6.396], [3.767, 2.085, 8.464], [6.037, 2.273, 5.932], [2.039, 2.406, 6.427], [8.977, 3.139, 8.201], [6.831, 1.205, 8.53], [1.503, 0.29, 11.288], [0.237, 0.528, 6.097], [6.647, 10.227, 7.909], [4.456, 2.57, 5.791], [3.451, 2.866, 7.047], [8.18, 2.503, 13.409], [1.895, 8.942, 5.954], [1.764, 5.355, 12.117], [9.952, 2.892, 6.918], [6.951, 3.549, 5.42], [3.434, 4.455, 7.329], [9.718, 8.455, 5.803], [8.378, 7.651, 6.338], [2.467, 3.232, 10.256], [0.506, 4.434, 11.662], [3.227, 8.516, 6.809], [9.047, 2.929, 12.108], [1.455, 6.439, 13.212], [1.083, 0.281, 15.412], [3.613, 6.975, 6.482], [7.821, 3.842, 14.237], [4.718, 4.522, 10.723], [6.135, 9.835, 6.412], [8.802, 6.78, 10.743], [0.512, 7.299, 9.248], [7.208, 8.432, 12.276], [0.296, 9.447, 8.009], [5.799, 5.492, 6.786], [8.686, 8.272, 11.6], [1.124, 9.406, 10.523], [1.482, 0.114, 23.05], [5.317, 8.868, 22.571], [9.443, 7.329, 19.855], [0.114, 0.118, 24.523], [1.411, 7.144, 20.96], [9.319, 1.864, 24.15], [1.482, 7.114, 23.049], [9.319, 8.862, 24.153], [9.213, 10.033, 20.271], [0.314, 1.044, 18.017], [1.534, 3.897, 20.738], [6.702, 9.837, 14.606], [5.362, 7.117, 24.529], [9.232, 6.946, 17.54], [8.174, 0.114, 24.578], [0.303, 8.867, 20.412], [2.594, 1.864, 22.766], [7.41, 5.43, 20.319], [5.865, 10.478, 17.067], [0.206, 7.678, 16.311], [0.115, 7.117, 24.523], [8.174, 3.614, 24.577], [4.067, 8.863, 24.154], [6.731, 7.114, 23.055], [5.154, 4.866, 17.276], [0.067, 5.37, 22.566], [4.848, 9.22, 15.67], [7.842, 1.864, 22.767], [5.523, 7.55, 16.425], [4.94, 2.26, 19.166], [4.726, 1.622, 17.126], [1.482, 3.614, 23.049], [5.368, 6.78, 18.194], [8.174, 7.113, 24.58], [5.363, 0.116, 24.528], [7.843, 5.365, 22.766], [9.18, 4.431, 20.116], [1.666, 10.33, 17.27], [7.845, 8.863, 22.767], [5.363, 3.616, 24.529], [4.066, 5.364, 24.155], [7.089, 7.229, 21.058], [3.309, 0.401, 18.224], [4.067, 1.863, 24.156], [1.977, 7.091, 17.28], [8.363, 8.783, 17.826], [0.068, 8.868, 22.566], [5.316, 5.369, 22.572], [3.431, 7.176, 18.722], [0.114, 3.615, 24.522], [2.922, 3.615, 24.577], [5.372, 5.477, 19.855], [6.665, 3.575, 20.97], [6.623, 1.763, 20.071], [7.393, 6.39, 18.587], [6.732, 0.113, 23.056], [8.328, 5.653, 16.361], [8.075, 1.731, 18.861], [2.801, 8.678, 16.229], [2.922, 0.114, 24.578], [0.342, 5.496, 20.282], [0.067, 1.869, 22.564], [2.596, 8.864, 22.763], [1.492, 10.466, 20.903], [9.318, 5.364, 24.151], [6.73, 3.614, 23.055], [5.316, 1.869, 22.571], [6.868, 4.382, 15.858], [5.583, 10.396, 12.137], [2.921, 7.114, 24.576], [7.656, 8.76, 19.769], [2.594, 5.364, 22.765], [0.538, 5.92, 18.306], [8.053, 0.483, 16.384], [5.064, 9.115, 9.828], [3.717, 9.272, 20.012], [6.518, 2.52, 16.516], [6.792, 5.553, 12.385], [6.618, 10.448, 20.835], [1.341, 8.815, 18.631], [2.851, 5.698, 16.168], [6.804, 2.11, 12.607], [1.065, 8.5, 14.072], [3.497, 3.12, 16.193], [3.883, 0.635, 15.49], [10.212, 1.811, 19.963], [5.689, 8.569, 19.179], [4.06, 4.029, 20.621], [0.556, 1.65, 11.225], [2.328, 1.752, 14.352]]}, "structure_after_r2SCAN": {"cell_angstrom": [10.5, 10.5, 30.0], "elements": "O O Si Si O O O O O Si O O O Si Si Si O O Si O Si O O Si O Si O Si O O O O O O O Si Si O Si O Si Si Si O O O Si Si O Si O O O O Si O O Si O O O O O O Si O O O O O Si O Hf O O O O Hf Hf Hf O O O O O Hf O Hf O Hf O O O O Hf Hf O O Hf O O O Hf Hf Hf O O O O Hf O O Hf O O Hf Hf O O O O O O O O Hf O Hf O O O O Hf O O O Hf Hf O Hf O O Hf O O La Rb La O Rb O O O O La O O La O La O La", "tags": "010111000101001111101011001110110110000000100001010000011011101101010011221212221111212121112222121211121222112221121122122111121112122122211212111111111111111111", "positions_angstrom": [[4.548, 9.423, 6.462], [9.82, 3.544, 9.533], [1.286, 8.733, 9.071], [10.252, 3.044, 11.034], [4.764, 8.492, 13.7], [2.784, 0.59, 10.278], [8.358, 1.677, 8.632], [8.595, 7.397, 7.925], [8.01, 4.345, 7.737], [4.104, 6.004, 10.456], [7.079, 8.586, 5.972], [1.935, 0.008, 12.809], [4.397, 6.359, 8.849], [4.321, 5.8, 7.352], [5.796, 1.309, 11.622], [6.113, 9.14, 13.092], [8.903, 8.964, 10.124], [5.4, 4.596, 14.68], [4.335, 4.491, 15.907], [0.946, 1.65, 8.614], [9.36, 7.54, 9.38], [2.76, 8.645, 8.383], [6.19, 1.283, 10.023], [3.645, 3.444, 11.371], [8.089, 6.135, 5.746], [7.242, 4.876, 6.393], [8.97, 1.278, 14.186], [2.419, 1.855, 9.37], [4.384, 2.094, 11.827], [6.336, 0.711, 5.49], [4.854, 7.02, 11.338], [2.499, 5.825, 10.784], [6.229, 2.314, 7.529], [9.755, 8.451, 12.725], [2.843, 4.031, 12.663], [0.662, 1.818, 7.003], [0.393, 9.435, 6.396], [3.767, 2.085, 8.464], [6.037, 2.273, 5.932], [2.039, 2.406, 6.427], [8.977, 3.139, 8.201], [6.831, 1.205, 8.53], [1.525, 0.256, 11.298], [0.237, 0.528, 6.097], [6.647, 10.227, 7.909], [4.456, 2.57, 5.791], [3.451, 2.866, 7.047], [8.25, 2.36, 13.27], [1.895, 8.942, 5.954], [1.754, 5.228, 12.13], [9.952, 2.892, 6.918], [6.951, 3.549, 5.42], [3.434, 4.455, 7.329], [9.718, 8.455, 5.803], [8.378, 7.651, 6.338], [2.451, 3.166, 10.284], [0.472, 4.297, 11.742], [3.227, 8.516, 6.809], [8.913, 2.757, 11.841], [1.465, 6.301, 13.229], [1.034, 0.024, 15.486], [3.613, 6.975, 6.482], [8.058, 3.728, 14.095], [4.693, 4.45, 10.678], [6.135, 9.835, 6.412], [8.825, 6.706, 10.705], [0.512, 7.299, 9.248], [7.182, 8.284, 12.19], [0.296, 9.447, 8.009], [5.799, 5.492, 6.786], [8.694, 8.173, 11.597], [1.127, 9.374, 10.539], [1.765, -0.06, 22.95], [5.6, 8.694, 22.47], [9.722, 7.166, 19.743], [0.396, -0.057, 24.422], [1.698, 6.977, 20.859], [9.602, 1.689, 24.05], [1.764, 6.94, 22.948], [9.602, 8.688, 24.052], [9.514, 9.867, 20.12], [1.084, 1.19, 18.011], [1.803, 3.724, 20.641], [6.764, 9.709, 14.463], [5.645, 6.943, 24.428], [9.489, 6.734, 17.457], [8.456, -0.061, 24.478], [0.588, 8.701, 20.302], [2.876, 1.69, 22.666], [7.659, 5.255, 20.223], [6.058, 10.332, 16.866], [0.429, 7.4, 16.194], [0.397, 6.942, 24.423], [8.456, 3.44, 24.477], [4.349, 8.688, 24.054], [7.013, 6.94, 22.955], [5.434, 4.706, 17.135], [0.349, 5.195, 22.465], [4.951, 9.045, 15.617], [8.124, 1.69, 22.666], [5.697, 7.402, 16.294], [5.277, 2.125, 19.043], [4.957, 1.461, 17.096], [1.764, 3.44, 22.949], [5.626, 6.612, 18.077], [8.456, 6.939, 24.479], [5.645, -0.058, 24.427], [8.125, 5.191, 22.665], [9.444, 4.282, 20.021], [2.098, 10.188, 17.228], [8.127, 8.689, 22.666], [5.645, 3.442, 24.429], [4.348, 5.189, 24.055], [7.36, 7.058, 20.958], [3.771, 0.057, 18.315], [4.349, 1.688, 24.055], [2.215, 6.881, 17.194], [8.624, 8.602, 17.689], [0.35, 8.694, 22.466], [5.598, 5.194, 22.471], [3.697, 6.976, 18.606], [0.396, 3.441, 24.421], [3.204, 3.44, 24.477], [5.631, 5.287, 19.732], [6.96, 3.381, 20.866], [6.959, 1.585, 19.946], [7.649, 6.245, 18.507], [7.014, -0.061, 22.955], [8.575, 5.406, 16.318], [8.382, 1.508, 18.707], [2.963, 8.454, 16.111], [3.204, -0.061, 24.477], [0.612, 5.325, 20.198], [0.349, 1.694, 22.464], [2.878, 8.69, 22.662], [1.771, 10.288, 20.817], [9.601, 5.19, 24.051], [7.013, 3.44, 22.955], [5.598, 1.695, 22.471], [7.114, 4.186, 15.751], [5.59, 10.283, 12.041], [3.203, 6.939, 24.476], [7.947, 8.574, 19.646], [2.877, 5.19, 22.664], [0.801, 5.723, 18.226], [8.23, 0.266, 16.172], [5.155, 8.977, 9.781], [4.042, 9.009, 20.043], [6.755, 2.319, 16.375], [6.823, 5.398, 12.289], [6.906, 10.277, 20.724], [1.586, 8.668, 18.5], [3.093, 5.498, 16.071], [6.771, 1.966, 12.684], [1.127, 8.376, 14.061], [3.783, 2.949, 16.072], [3.707, 0.42, 15.741], [10.565, 1.653, 19.861], [5.989, 8.381, 19.051], [4.336, 3.823, 20.537], [0.556, 1.584, 11.195], [2.16, 1.646, 14.517]]}, "run_times": ["melt and quench of 2 cells with the learned potential PET-MAD, 64 runs (162 atoms): 1,971 to 5,144 s each on 4 vCPUs (AMD EPYC, Intel Xeon).", "r²SCAN relaxation, 126 runs (162 atoms): 99 to 1,410 s each on 16 vCPUs (AMD EPYC, Intel Xeon).", "HSE06 single point, 4 runs (162 atoms): 381 to 1,614 s each on 16 vCPUs (AMD EPYC, Intel Xeon)."]}